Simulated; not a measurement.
{"material": "amorphous Si₆₇H₂₀C₁₃ at 2.402 g/cm³", "nominal_atomic_percent": {"C": 13.0, "H": 20.0, "Si": 67.0}, "how_its_cells_were_made": "Learned potentials (NEPs) cooled 6 melts of about 115 atoms (starting temperature 2800 to 3500 K) at 6.1 to 25 K/ps, at the stated density. Of several coolings of each, the amorphous one of lowest energy was annealed by the learned potential PET-MAD. The amorphous ones were 6 from NEP89. VASP, in r²SCAN+rVV10 without spin, then relaxed each glass's atoms at 0 K. Springs hindered gas molecules from forming while it was hot. The density is an input. So fast a quench leaves far more dangling bonds than a real film has, and the composition may really crystallise or unmix.", "caution": "Some of these results are doubtful; see the notes after them.", "remarks": ["Some of these results are doubtful; see the notes after them."], "cell": "Number 4 of 6. One cell's values scatter about the glass's.", "atoms_in_the_cell": {"C": 15, "H": 22, "Si": 75}, "structure": {"method": "A learned potential's quench, last relaxed in r²SCAN+rVV10 by our DFT code.", "cubic_cell_side_angstrom": 11.686, "positions_angstrom": {"C": [[3.72, 7.72, 6.89], [2.4, 10.39, 1.71], [2.51, 2.54, 6.89], [5.39, 10.53, 1.08], [3.57, 10.03, 8.99], [6.15, 9.94, 3.95], [2.34, 0.33, 11.09], [3.51, 9.46, 10.44], [3.21, 0.95, 0.23], [7.31, 0.71, 2.48], [3.53, 1.19, 4.24], [4.91, 7.74, 5.93], [4.51, 0.76, 3.18], [5.5, 0.1, 7.16], [5.94, 10.36, 6.89]], "H": [[7.01, 10.32, 6.64], [3.58, 2.32, 6.95], [7.55, 7.87, 5.01], [3.14, 0.35, 4.81], [5.86, 9.68, 7.74], [6.7, 1.52, 2.04], [10.03, 5.03, 11.55], [3.8, 10.12, 5.26], [9.66, 11.31, 1.46], [3.64, 6.41, 3.76], [2.68, 1.72, 3.81], [2.38, 3.39, 6.23], [5.61, 0.41, 8.21], [4.0, 1.88, 4.94], [4.87, 1.69, 2.71], [3.37, 11.1, 8.97], [1.29, 11.37, 8.64], [4.6, 9.94, 8.66], [4.45, 0.26, 6.91], [2.01, 1.67, 6.46], [4.64, 3.55, 3.32], [0.71, 2.79, 0.23]], "Si": [[2.67, 9.02, 7.65], [3.88, 11.56, 1.63], [7.35, 1.09, 10.8], [7.62, 3.85, 3.29], [1.93, 6.04, 4.88], [11.67, 5.64, 6.03], [8.66, 1.73, 3.24], [9.31, 6.31, 8.59], [5.01, 6.57, 4.39], [6.98, 10.81, 9.75], [0.26, 9.13, 10.61], [8.08, 4.51, 7.67], [8.44, 9.43, 0.23], [1.31, 0.81, 9.63], [8.92, 10.18, 8.14], [1.67, 4.43, 3.18], [7.28, 4.13, 1.02], [5.08, 5.01, 7.74], [10.65, 9.46, 6.67], [7.15, 11.27, 1.0], [0.27, 2.69, 3.98], [1.19, 10.09, 6.08], [3.67, 3.9, 2.11], [6.81, 8.23, 10.67], [10.51, 8.1, 0.41], [2.45, 7.12, 1.04], [6.26, 6.93, 6.99], [5.75, 4.38, 4.51], [0.63, 5.66, 1.44], [6.49, 4.6, 9.66], [0.71, 10.78, 2.42], [5.98, 7.06, 2.32], [9.28, 2.23, 10.2], [9.31, 5.2, 4.09], [0.99, 5.74, 8.11], [1.61, 8.35, 4.46], [11.58, 3.94, 9.02], [10.54, 2.43, 2.11], [5.22, 9.81, 11.07], [10.88, 0.64, 10.58], [3.06, 5.99, 7.0], [6.64, 1.16, 6.08], [0.47, 0.32, 4.49], [5.99, 2.88, 11.21], [10.18, 7.22, 6.67], [2.13, 10.22, 11.52], [8.18, 7.65, 2.02], [9.73, 9.86, 4.56], [9.67, 2.85, 7.89], [8.86, 0.73, 6.98], [10.42, 6.79, 2.48], [7.75, 8.95, 3.97], [8.21, 6.19, 5.9], [6.17, 0.14, 3.86], [6.21, 3.42, 6.48], [1.2, 7.81, 9.0], [2.94, 8.82, 2.58], [10.93, 0.36, 1.17], [3.0, 7.64, 10.46], [7.26, 6.06, 11.4], [9.44, 3.59, 0.37], [7.7, 8.07, 8.5], [5.14, 9.52, 5.45], [9.83, 0.46, 4.85], [1.86, 2.79, 8.62], [2.81, 4.09, 10.29], [4.42, 5.75, 10.4], [5.26, 9.24, 2.45], [0.71, 4.15, 11.27], [4.43, 5.84, 1.11], [9.46, 6.44, 10.85], [3.78, 2.68, 0.14], [11.36, 8.81, 3.26], [10.5, 3.71, 5.54], [9.96, 10.25, 10.18]]}}, "density": {"method": "It's an input.", "g_per_cm3": 2.4}, "pressure": {"method": "The static pressure at that density, in r²SCAN+rVV10 by our DFT code.", "known_error": "It was within 1.5 GPa of VASP's in 19 films. It depends on the quench, and isn't a prediction of a deposited film's stress.", "gpa": 4.3}, "thermal_conductivity": {"method": "Calculated by the harmonic theory of Allen and Feldman, in r²SCAN+rVV10 without spin, by our plane-wave PAW DFT code. That relaxed the cell's atoms again at its volume, to 0.003 eV/Å, and found its force constants by perturbation theory, at 500 eV and the k-point (¼, ¼, ¼). They were interpolated to 4×4×4 wavevectors. The long-ranged forces of the Born charges are left out in this cell, where the filled and empty levels at that k-point, which may be a defect's, lie within 0.5 eV, and the levels there are smeared by 0.05 eV. A mode's diffusivity sums its couplings to the others by the heat flux, and we gave that sum's delta function a Gaussian's standard deviation of 1.2 meV, which is four spacings of the lower half of the modes. The modes have Bose–Einstein statistics, and the structure is frozen at every temperature. Anharmonicity, the long free paths of sound waves, any electrons' heat and a film's interfaces are left out.", "known_error": "It failed its check, and can read far too low. For 17 films of silicon nitride, silicon and carbon at room temperature, it gave a median 0.7 of the measured value, and 0.4 to 1.0 for eight in ten. It told them apart no better than one constant does. Hydrogenated silicon came out at a third of the measured value, and a bulk diamond-like carbon at under a tenth. Three carbon films read 0.8 to 1.5 at room temperature, and 0.4 to 0.9 at 100 K.", "cautions": ["Some of these results are doubtful; see the notes after them."], "at_300_k_w_per_m_k": 0.644, "along_x_y_and_z_at_300_k_w_per_m_k": [0.599, 0.688, 0.647], "by_temperature_w_per_m_k": {"100 K": 0.378, "150 K": 0.499, "200 K": 0.572, "250 K": 0.616, "300 K": 0.644, "400 K": 0.677, "500 K": 0.693, "600 K": 0.703}, "notes_on_the_results": {"cautions": ["In this cell, halving or doubling the Gaussian changes the value at 100 K by 12%."]}}, "notes_on_the_results": {"caution": ["Some or all of this glass's cells have partly unmixed, into domains about as wide as a cell. So the values can depend on the cell's size, and needn't be a uniform glass's."], "remarks": ["The cells together hold free molecules, which a real film might lose: 1 C2H6."]}, "run_times": ["r²SCAN+rVV10 relaxation, perturbation theory and Allen–Feldman sums in our DFT code (112 atoms): 701 s on 16 vCPUs (AMD EPYC)."]}